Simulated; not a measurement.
{"formula": "InAsO4", "space_group": "Cmcm", "property": "infrared spectrum", "method": {"name": "r²SCAN, from the harmonic vibrations at Γ and the Born charges", "program": "dft", "known_error": "In our tests of r²SCAN on 200 measured infrared and Raman lines of 41 crystals, half of the frequencies were within 1.6% and nine in ten within 7%, soft ones worst, but no intensity was compared with a measurement."}, "notes": ["By symmetry, the optical modes are 5Ag + 4B1g + 2B2g + 4B3g, seen in Raman spectra alone; 5B1u + 6B2u + 4B3u, seen in infrared spectra alone; and 3Au, seen in neither.", "Only a few kinds of bond are examined in naming a mode's motion, so it may also stretch others.", "The lines are at their harmonic, transverse frequencies. Stability away from Γ wasn't calculated. Intensities are areas, averaged over directions and for a mole of the formula as it's written. A relative one has the largest as 100, and is null where symmetry forbids the line. Brackets give the direction of the field that is absorbed. Only the main shares of the kinetic energy are given.", "The remaining notes are on the crystal's structure and ground state.", "The gap of an oxide of Zn, Cd, In or tetravalent Sn in r²SCAN is often half the real one."], "values": {"infrared_active_lines": 15, "strongest_line_cm-1": 725, "its_intensity_km_per_mol": 924, "total_intensity_km_per_mol": 3591, "highest_polar_longitudinal_frequency_cm-1": 940, "lines": [{"frequency_cm-1": 92, "symmetry": "Au", "relative_intensity": null, "raman_active": false, "kinetic_energy": "In 87%"}, {"frequency_cm-1": 113, "symmetry": "B3u (∥ a)", "relative_intensity": 14, "raman_active": false, "kinetic_energy": "O 75%, In 22%"}, {"frequency_cm-1": 128, "symmetry": "B1u (∥ c)", "relative_intensity": 0, "raman_active": false, "kinetic_energy": "In 81%, O 19%"}, {"frequency_cm-1": 129, "symmetry": "B3g", "relative_intensity": null, "raman_active": true, "kinetic_energy": "As 58%, O 42%", "motion": "shifts AsO₄ groups"}, {"frequency_cm-1": 154, "symmetry": "B1u (∥ c)", "relative_intensity": 7, "raman_active": false, "kinetic_energy": "In 51%, As 31%, O 18%"}, {"frequency_cm-1": 178, "symmetry": "Au", "relative_intensity": null, "raman_active": false, "kinetic_energy": "O 88%", "motion": "turns AsO₄ groups"}, {"frequency_cm-1": 186, "symmetry": "B1g", "relative_intensity": null, "raman_active": true, "kinetic_energy": "O 69%, As 31%", "motion": "turns AsO₄ groups"}, {"frequency_cm-1": 197, "symmetry": "Ag", "relative_intensity": null, "raman_active": true, "kinetic_energy": "As 62%, O 38%", "motion": "shifts AsO₄ groups"}, {"frequency_cm-1": 201, "symmetry": "B1g", "relative_intensity": null, "raman_active": true, "kinetic_energy": "O 67%, As 33%", "motion": "shifts AsO₄ groups"}, {"frequency_cm-1": 212, "symmetry": "B2u (∥ b)", "relative_intensity": 7, "raman_active": false, "kinetic_energy": "In 83%, O 15%"}, {"frequency_cm-1": 238, "symmetry": "B3u (∥ a)", "relative_intensity": 25, "raman_active": false, "kinetic_energy": "O 73%, In 24%"}, {"frequency_cm-1": 261, "symmetry": "B2u (∥ b)", "relative_intensity": 3, "raman_active": false, "kinetic_energy": "In 56%, As 27%, O 17%"}, {"frequency_cm-1": 294, "symmetry": "B2g", "relative_intensity": null, "raman_active": true, "kinetic_energy": "O 100%", "motion": "turns AsO₄ groups"}, {"frequency_cm-1": 336, "symmetry": "B3u (∥ a)", "relative_intensity": 9, "raman_active": false, "kinetic_energy": "As 47%, O 44%", "motion": "bends AsO₄ groups"}, {"frequency_cm-1": 352, "symmetry": "Ag", "relative_intensity": null, "raman_active": true, "kinetic_energy": "O 92%", "motion": "bends AsO₄ groups"}, {"frequency_cm-1": 369, "symmetry": "B2u (∥ b)", "relative_intensity": 17, "raman_active": false, "kinetic_energy": "O 68%, As 27%", "motion": "bends AsO₄ groups"}, {"frequency_cm-1": 377, "symmetry": "B1g", "relative_intensity": null, "raman_active": true, "kinetic_energy": "O 81%, As 19%", "motion": "bends AsO₄ groups"}, {"frequency_cm-1": 382, "symmetry": "B3g", "relative_intensity": null, "raman_active": true, "kinetic_energy": "O 88%", "motion": "turns AsO₄ groups"}, {"frequency_cm-1": 387, "symmetry": "B1u (∥ c)", "relative_intensity": 19, "raman_active": false, "kinetic_energy": "O 83%, In 17%", "motion": "turns AsO₄ groups"}, {"frequency_cm-1": 397, "symmetry": "Ag", "relative_intensity": null, "raman_active": true, "kinetic_energy": "O 88%", "motion": "bends AsO₄ groups"}, {"frequency_cm-1": 402, "symmetry": "B2g", "relative_intensity": null, "raman_active": true, "kinetic_energy": "O 100%", "motion": "bends AsO₄ groups"}, {"frequency_cm-1": 424, "symmetry": "B2u (∥ b)", "relative_intensity": 25, "raman_active": false, "kinetic_energy": "O 91%", "motion": "bends AsO₄ groups"}, {"frequency_cm-1": 436, "symmetry": "Au", "relative_intensity": null, "raman_active": false, "kinetic_energy": "O 99%", "motion": "bends AsO₄ groups"}, {"frequency_cm-1": 492, "symmetry": "B1u (∥ c)", "relative_intensity": 38, "raman_active": false, "kinetic_energy": "O 73%, As 21%", "motion": "bends AsO₄ groups"}, {"frequency_cm-1": 540, "symmetry": "B3g", "relative_intensity": null, "raman_active": true, "kinetic_energy": "O 92%", "motion": "bends AsO₄ groups"}, {"frequency_cm-1": 718, "symmetry": "B1g", "relative_intensity": null, "raman_active": true, "kinetic_energy": "O 83%, As 17%", "motion": "stretches As–O antisymmetrically"}, {"frequency_cm-1": 725, "symmetry": "B3u (∥ a)", "relative_intensity": 100, "raman_active": false, "kinetic_energy": "O 83%, As 17%", "motion": "stretches As–O antisymmetrically"}, {"frequency_cm-1": 769, "symmetry": "Ag", "relative_intensity": null, "raman_active": true, "kinetic_energy": "O 85%, As 15%", "motion": "stretches As–O antisymmetrically"}, {"frequency_cm-1": 786, "symmetry": "B2u (∥ b)", "relative_intensity": 47, "raman_active": false, "kinetic_energy": "O 89%", "motion": "stretches As–O"}, {"frequency_cm-1": 875, "symmetry": "Ag", "relative_intensity": null, "raman_active": true, "kinetic_energy": "O 98%", "motion": "stretches As–O symmetrically"}, {"frequency_cm-1": 886, "symmetry": "B2u (∥ b)", "relative_intensity": 33, "raman_active": false, "kinetic_energy": "O 95%", "motion": "stretches As–O"}, {"frequency_cm-1": 887, "symmetry": "B1u (∥ c)", "relative_intensity": 45, "raman_active": false, "kinetic_energy": "O 82%, As 17%", "motion": "stretches As–O antisymmetrically"}, {"frequency_cm-1": 904, "symmetry": "B3g", "relative_intensity": null, "raman_active": true, "kinetic_energy": "O 79%, As 21%", "motion": "stretches As–O antisymmetrically"}]}, "structure": {"cell": {"a": 5.587, "b": 8.2, "c": 6.863}, "sites": [["In", "4a", 0, 0, 0], ["As", "4c", 0, 0.3547, 0.25], ["O", "8f", 0, 0.2525, 0.0405], ["O", "8g", 0.2495, 0.9763, 0.25]], "relaxed_in": "r²SCAN", "starting_structure": "a calculated one, made by putting other elements into a structure from the Materials Project or the Crystallography Open Database and relaxing it with the learned potential PET-OMat"}, "ground_state": {"method": "r²SCAN", "program": "dft", "energy_above_hull_meV_per_atom": 0, "magnetic_order": "none"}, "notes_on_the_results": {"notes": ["The Born charges, as means over directions and each element's atoms, are 3.52 for In, 3.64 for As and −1.79 for O. A line's dipole needn't follow from the mean Born charges, since their principal values run from −3.01 to −1.08 for O."]}, "run_times": {"this_property": ["r²SCAN DFPT Γ-point phonons, permittivity and Born charges with their ground state (12 atoms, 96 k-points, further k-points of its own for the field's response): 43 s on 16 vCPUs (Intel Xeon)."]}}